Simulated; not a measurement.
{"series": "Ions by the loss of OEt from SiH(OEt)ₙ, in the gas", "what_changes": "the number of OEt ligands, n", "about": "These values are gathered from the members' own records, and the series may have further members that aren't given here. A pair of members is compared in the methods that have both. The methods disagree on it if two put it in opposite orders, each by more than any stated margin, and it's otherwise too close to tell if one is within that margin. Signs are counted likewise. A percentage is null where the mean size is within the margin. Agreement between methods doesn't show that they're right.", "quantities": [{"quantity": "the threshold at 0 K of dissociative attachment, with the electron on what is lost, in eV", "methods_and_checks": ["A threshold is the least energy that an electron has to bring for the parts at rest, with no barrier or resonance calculated, and a negative one means that the step gives out energy. Single points in PySCF, in a triple-zeta basis with diffuse functions (quadruple zeta for CCSD(T)), on ωB97X-D3(BJ) structures, with a shared spin–orbit shift and, unless the value is vertical, zero-point energy. A member may never have been made. Each ion has the lowest form that any start reached. Other isomers weren't searched for, and may lie lower. Thresholds of attachment aren't checked against measurements."], "members": [{"member": "e⁻ + SiH(OEt) → SiH + OEt⁻", "ωB97M-V": 3.1, "PBE0-D3(BJ)": 2.94, "r²SCAN-D4": 2.89, "B2GP-PLYP-D3(BJ)": 3.03, "CCSD(T)": 3.03}, {"member": "e⁻ + SiH(OEt)2 → SiH(OEt) + OEt⁻", "ωB97M-V": 1.56, "PBE0-D3(BJ)": 1.81, "r²SCAN-D4": 1.89, "B2GP-PLYP-D3(BJ)": 1.76, "CCSD(T)": 1.67}, {"member": "e⁻ + SiH(OEt)3 → SiH(OEt)2 + OEt⁻", "ωB97M-V": 3.67, "PBE0-D3(BJ)": 3.43, "r²SCAN-D4": 3.35, "B2GP-PLYP-D3(BJ)": 3.59}], "agreement": {"margin": 0.05, "all methods": {"on_each_member's_sign": {"agree": 3, "disagree": 0}, "on_each_pair's_order": {"agree": 3, "disagree": 0}}, "PBE0-D3(BJ) against ωB97M-V": {"on_each_member's_sign": {"agree": 3, "disagree": 0}, "on_each_pair's_order": {"agree": 3, "disagree": 0}, "mean_difference": -0.05, "mean_absolute_difference_as_percent_of_the_mean_size": 7.8, "mean_absolute_difference_in_changes_between_members_as_percent_of_their_mean_size": 23.2}, "r²SCAN-D4 against ωB97M-V": {"on_each_member's_sign": {"agree": 3, "disagree": 0}, "on_each_pair's_order": {"agree": 3, "disagree": 0}, "mean_difference": -0.0667, "mean_absolute_difference_as_percent_of_the_mean_size": 10.3, "mean_absolute_difference_in_changes_between_members_as_percent_of_their_mean_size": 30.8}, "B2GP-PLYP-D3(BJ) against ωB97M-V": {"on_each_member's_sign": {"agree": 3, "disagree": 0}, "on_each_pair's_order": {"agree": 3, "disagree": 0}, "mean_difference": 0.0167, "mean_absolute_difference_as_percent_of_the_mean_size": 4.2, "mean_absolute_difference_in_changes_between_members_as_percent_of_their_mean_size": 13.3}, "CCSD(T) against ωB97M-V": {"on_each_member's_sign": {"agree": 2, "disagree": 0}, "on_each_pair's_order": {"agree": 1, "disagree": 0}, "mean_difference": 0.02, "mean_absolute_difference_as_percent_of_the_mean_size": 3.9, "mean_absolute_difference_in_changes_between_members_as_percent_of_their_mean_size": 11.7}}}, {"quantity": "the threshold at 0 K of dissociative ionisation, in eV", "methods_and_checks": ["A threshold is the least energy that an electron has to bring for the parts at rest, with no barrier or resonance calculated, and a negative one means that the step gives out energy. Single points in PySCF, in a triple-zeta basis with diffuse functions (quadruple zeta for CCSD(T)), on ωB97X-D3(BJ) structures, with a shared spin–orbit shift and, unless the value is vertical, zero-point energy. A member may never have been made. Each ion has the lowest form that any start reached. Other isomers weren't searched for, and may lie lower. The check that follows covers only the members that are marked as within it. On 16 measured thresholds of dissociative ionisation (of halomethanes, three hydrides and three carbonyls), ωB97M-V is off by a mean of 0.25 eV (2.1%), which passes the limit of 3% that was set beforehand, as do its trends."], "members": [{"member": "e⁻ + SiH(OEt) → SiH⁺ + OEt + 2 e⁻", "note": "OEt keeps 1 imaginary mode, of up to 64i cm⁻¹, which pushing the atoms that way didn't remove.", "ωB97M-V": 12.38, "PBE0-D3(BJ)": 12.48, "r²SCAN-D4": 12.59, "B2GP-PLYP-D3(BJ)": 12.51, "CCSD(T)": 12.6}, {"member": "e⁻ + SiH(OEt)2 → SiH(OEt)⁺ + OEt + 2 e⁻", "note": "OEt keeps 1 imaginary mode, of up to 64i cm⁻¹, which pushing the atoms that way didn't remove.", "ωB97M-V": 11.41, "PBE0-D3(BJ)": 11.42, "r²SCAN-D4": 11.41, "B2GP-PLYP-D3(BJ)": 11.52, "CCSD(T)": 11.67}, {"member": "e⁻ + SiH(OEt)3 → SiH(OEt)2⁺ + OEt + 2 e⁻", "note": "OEt keeps 1 imaginary mode, of up to 64i cm⁻¹, which pushing the atoms that way didn't remove.", "ωB97M-V": 11.26, "PBE0-D3(BJ)": 11.13, "r²SCAN-D4": 11.14, "B2GP-PLYP-D3(BJ)": 11.28}], "agreement": {"margin": 0.05, "all methods": {"on_each_member's_sign": {"agree": 3, "disagree": 0}, "on_each_pair's_order": {"agree": 3, "disagree": 0}}, "PBE0-D3(BJ) against ωB97M-V": {"on_each_member's_sign": {"agree": 3, "disagree": 0}, "on_each_pair's_order": {"agree": 3, "disagree": 0}, "mean_difference": -0.00667, "mean_absolute_difference_as_percent_of_the_mean_size": 0.7, "mean_absolute_difference_in_changes_between_members_as_percent_of_their_mean_size": 20.5}, "r²SCAN-D4 against ωB97M-V": {"on_each_member's_sign": {"agree": 3, "disagree": 0}, "on_each_pair's_order": {"agree": 3, "disagree": 0}, "mean_difference": 0.03, "mean_absolute_difference_as_percent_of_the_mean_size": 0.9, "mean_absolute_difference_in_changes_between_members_as_percent_of_their_mean_size": 29.5}, "B2GP-PLYP-D3(BJ) against ωB97M-V": {"on_each_member's_sign": {"agree": 3, "disagree": 0}, "on_each_pair's_order": {"agree": 3, "disagree": 0}, "mean_difference": 0.0867, "mean_absolute_difference_as_percent_of_the_mean_size": 0.7, "mean_absolute_difference_in_changes_between_members_as_percent_of_their_mean_size": 9.8}, "CCSD(T) against ωB97M-V": {"on_each_member's_sign": {"agree": 2, "disagree": 0}, "on_each_pair's_order": {"agree": 1, "disagree": 0}, "mean_difference": 0.24, "mean_absolute_difference_as_percent_of_the_mean_size": 2.0, "mean_absolute_difference_in_changes_between_members_as_percent_of_their_mean_size": 4.1}}}, {"quantity": "the threshold at 0 K of dissociative attachment, with the electron on what remains, in eV", "methods_and_checks": ["A threshold is the least energy that an electron has to bring for the parts at rest, with no barrier or resonance calculated, and a negative one means that the step gives out energy. Single points in PySCF, in a triple-zeta basis with diffuse functions (quadruple zeta for CCSD(T)), on ωB97X-D3(BJ) structures, with a shared spin–orbit shift and, unless the value is vertical, zero-point energy. A member may never have been made. Each ion has the lowest form that any start reached. Other isomers weren't searched for, and may lie lower. Thresholds of attachment aren't checked against measurements."], "members": [{"member": "e⁻ + SiH(OEt) → SiH⁻ + OEt", "note": "OEt keeps 1 imaginary mode, of up to 64i cm⁻¹, which pushing the atoms that way didn't remove.", "ωB97M-V": 3.52, "PBE0-D3(BJ)": 3.06, "r²SCAN-D4": 2.92, "B2GP-PLYP-D3(BJ)": 3.5, "CCSD(T)": 3.44}, {"member": "e⁻ + SiH(OEt)2 → SiH(OEt)⁻ + OEt", "note": "OEt keeps 1 imaginary mode, of up to 64i cm⁻¹, which pushing the atoms that way didn't remove.", "ωB97M-V": 2.84, "PBE0-D3(BJ)": 2.77, "r²SCAN-D4": 2.8, "B2GP-PLYP-D3(BJ)": 3.06, "CCSD(T)": 2.98}, {"member": "e⁻ + SiH(OEt)3 → SiH(OEt)2⁻ + OEt", "note": "OEt keeps 1 imaginary mode, of up to 64i cm⁻¹, which pushing the atoms that way didn't remove.", "ωB97M-V": 3.81, "PBE0-D3(BJ)": 3.68, "r²SCAN-D4": 3.71, "B2GP-PLYP-D3(BJ)": 4.01}], "agreement": {"margin": 0.05, "all methods": {"on_each_member's_sign": {"agree": 3, "disagree": 0}, "on_each_pair's_order": {"agree": 3, "disagree": 0}}, "PBE0-D3(BJ) against ωB97M-V": {"on_each_member's_sign": {"agree": 3, "disagree": 0}, "on_each_pair's_order": {"agree": 3, "disagree": 0}, "mean_difference": -0.22, "mean_absolute_difference_as_percent_of_the_mean_size": 6.5, "mean_absolute_difference_in_changes_between_members_as_percent_of_their_mean_size": 40.2}, "r²SCAN-D4 against ωB97M-V": {"on_each_member's_sign": {"agree": 3, "disagree": 0}, "on_each_pair's_order": {"agree": 3, "disagree": 0}, "mean_difference": -0.247, "mean_absolute_difference_as_percent_of_the_mean_size": 7.3, "mean_absolute_difference_in_changes_between_members_as_percent_of_their_mean_size": 57.7}, "B2GP-PLYP-D3(BJ) against ωB97M-V": {"on_each_member's_sign": {"agree": 3, "disagree": 0}, "on_each_pair's_order": {"agree": 3, "disagree": 0}, "mean_difference": 0.133, "mean_absolute_difference_as_percent_of_the_mean_size": 4.3, "mean_absolute_difference_in_changes_between_members_as_percent_of_their_mean_size": 24.7}, "CCSD(T) against ωB97M-V": {"on_each_member's_sign": {"agree": 2, "disagree": 0}, "on_each_pair's_order": {"agree": 1, "disagree": 0}, "mean_difference": 0.03, "mean_absolute_difference_as_percent_of_the_mean_size": 3.5, "mean_absolute_difference_in_changes_between_members_as_percent_of_their_mean_size": 32.4}}}]}